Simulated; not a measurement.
{"formula": "VMnIr2", "space_group": "P4/mmm", "property": "relaxed structure and formation energy", "method": {"name": "r²SCAN", "program": "dft", "known_error": "On magnetic metals in our tests, it missed measured formation enthalpies by 0.08 eV per atom and volumes by 2% on average. Its competing phases and elements may have used any of our builds. Put on one zero, their energies agreed within 0.13 meV per atom in nine of ten, but about one magnetic run in fifty ended in another state."}, "notes": ["A learned potential took the relaxation's first steps, and DFT finished it. No distortion of lower symmetry was looked for, except any that an order of spins or orbitals brings, so the crystal may be unstable against one.", "The values with spin–orbit coupling rest on a further run, with no atom moved and the spins started along c. All the others leave it out.", "The hull is built from a list of measured and predicted phases of these elements, in the same method. Most of those were relaxed by a learned potential and then loosely by DFT, which in a few left the potential's cell as it was.", "In our tests the cohesive energies of 22 transition metals missed by 0.4 eV per atom on average, and a compound carries its elements' errors in proportion.", "The states at the Fermi level are averaged over about 0.1 eV.", "The formation energy is relative to bcc V, antiferromagnetic δ-Mn (lower in r²SCAN than its usual form) and fcc Ir.", "Our list of phases has no other structure of this formula, so none was compared.", "r²SCAN can give a metal moments that are too large, or that the real one lacks, and can choose the wrong order."], "values": {"formation_energy_eV_per_atom": -0.499, "energy_above_hull_meV_per_atom": 40, "cohesive_energy_eV_per_atom": 6.04, "band_gap_eV": 0.0, "states_at_fermi_level_per_eV_per_atom": 0.79, "unenhanced_sommerfeld_coefficient_mJ_per_K2_per_mol_of_atoms": 1.87, "density_g_per_cm3": 14.99, "volume_Å3_per_atom": 13.58, "magnetic_order": "ferrimagnetic", "kind_of_order_is_decided_in_this_method": true, "net_moment_μB_per_formula_unit": 1.87, "formation_energy_with_spin_orbit_eV_per_atom": -0.499, "band_gap_with_spin_orbit_eV": 0.0, "states_at_fermi_level_with_spin_orbit_per_eV_per_atom": 0.83, "dimensions_of_bonding": 3, "is_polar": false, "nearest_neighbours_Å": {"Mn–Ir": 2.65, "V–Ir": 2.65}, "neighbours": {"V": "8 Ir at 2.65 Å and 4 Mn at 2.73 Å [cuboctahedron]", "Mn": "8 Ir at 2.65 Å and 4 V at 2.73 Å [cuboctahedron]", "Ir": "4 V at 2.65 Å, 4 Mn at 2.65 Å and 4 Ir at 2.73 Å [cuboctahedron]"}, "shortest_distances_of_other_pairs_Å": {"V–V": 3.63, "Mn–Mn": 3.63}, "lowest_mixture_of_other_formulas": [{"formula": "MnIr", "space_group": "P4/mmm", "share_of_atoms": 0.5, "formation_energy_eV_per_atom": -0.471, "structure_is_by_analogy": true}, {"formula": "VIr", "space_group": "Cmmm", "share_of_atoms": 0.5, "formation_energy_eV_per_atom": -0.605, "structure_is_from": "the Materials Project"}], "energy_above_that_mixture_meV_per_atom": 40}, "structure": {"cell": {"a": 3.866, "c": 3.635}, "sites": [["V", "1a", 0, 0, 0], ["Mn", "1c", 0.5, 0.5, 0], ["Ir", "2e", 0, 0.5, 0.5]], "relaxed_in": "r²SCAN", "before_relaxation": {"source": "a calculated one from the Open Quantum Materials Database", "space_group": "P4/mmm", "cell": {"a": 3.829, "c": 3.671}, "sites": [["V", "1a", 0, 0, 0], ["Mn", "1c", 0.5, 0.5, 0], ["Ir", "2e", 0, 0.5, 0.5]]}}, "run_times": {"relaxation_and_ground_state": ["The learned potential PET-OMat, first guess at the structure, which DFT may not use (4 atoms): 10 s on 4 vCPUs (AMD EPYC).", "r²SCAN single point (4 atoms, 180 k-points, spin-polarised): 11 s on 4 vCPUs (AMD EPYC).", "r²SCAN relaxation (4 atoms, 686 k-points, spin-polarised, 6 steps): 18 s on 4 vCPUs (AMD EPYC).", "r²SCAN relaxation, 3 runs (spin-polarised): from 19 s (8 atoms, 360 k-points, 7 steps) to 27 s (8 atoms, 800 k-points, 5 steps) on 16 vCPUs, summing to 67 s.", "r²SCAN single point, 12 runs (spin-polarised, light settings): from 6 s (4 atoms, 588 k-points) to 42 s (8 atoms, 384 k-points) on 4 vCPUs (AMD EPYC), summing to 3.2 min.", "r²SCAN single point (8 atoms, 800 k-points, spin-polarised): 12 s on 16 vCPUs (AMD EPYC).", "r²SCAN single point with band energies (4 atoms, 3,744 k-points, bands at 354 k-points, spin-polarised): 9 s on 16 vCPUs (AMD EPYC).", "r²SCAN single point with density of states (4 atoms, 2,662 k-points, spin-polarised): 23 s on 4 vCPUs (AMD EPYC).", "r²SCAN+SOC single point with density of states (4 atoms, 2,662 k-points): 19 s on 16 vCPUs (AMD EPYC).", "Together these used 45 vCPU-minutes."]}}